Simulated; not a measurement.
{"formula": "Ba3Au4P2", "space_group": "C2/m", "property": "Mössbauer parameters", "of": {"nucleus": "197Au"}, "method": {"name": "r²SCAN+rVV10", "program": "dft", "known_error": "Those of linear gold(I) were 11 to 38% too small, and those of square-planar gold(III) up to 1.9 mm/s off, most of all where the measured one is near zero."}, "notes": ["Spin–orbit coupling is left out, which can move the gradients at and beside Au. In our tests it moved some heavy elements' by next to nothing, and Bi's in Bi₂Se₃ by over half.", "The line was fitted to shifts from −1.47 to +2.45 mm/s, so one outside that range may be further off."], "structure": {"cell": {"a": 11.875, "b": 4.476, "c": 9.079, "beta": 102.62}, "sites": [["Ba", "2a", 0, 0, 0], ["Ba", "4i", 0.3349, 0, 0.3372], ["Au", "4i", 0.0591, 0, 0.3784], ["Au", "4i", 0.2841, 0, 0.9295], ["P", "4i", 0.3929, 0, 0.7166]], "relaxed_in": "r²SCAN+rVV10", "starting_structure": "a calculated one from the Alexandria database"}, "values": {"sites": {"Au1": {"isomer_shift_mm_per_s": null, "quadrupole_splitting_mm_per_s": 5.83, "Vzz_1e21_V_per_m2": 53.8, "asymmetry": 0.35, "Vzz_axis": "at 90° to its shortest bond (to P)"}, "Au2": {"isomer_shift_mm_per_s": null, "quadrupole_splitting_mm_per_s": 5.39, "Vzz_1e21_V_per_m2": 48.9, "asymmetry": 0.49, "Vzz_axis": "at 90° to its shortest bond (to P)"}}}, "ground_state": {"method": "r²SCAN+rVV10", "program": "dft", "energy_above_hull_meV_per_atom": 28, "magnetic_order": "none"}, "notes_on_the_results": {"notes": ["The parameters are for atoms at rest. Velocities are for the γ ray of 77.3 keV. The splitting has the sign of eQVzz, for the ground level's tabulated quadrupole moment Q of +547 mb (Stone, IAEA, INDC(NDS)-0833, 2021). A site's number counts its element's sites in the structure's order.", "At Au1 the isomer shift comes out as +4.13 mm/s.", "At Au2 the isomer shift comes out as +4.95 mm/s.", "By Löwdin's projections in the DFT code, Au1's d orbitals hold 9.63 electrons, and dxy + dx²−y² − (dxz + dyz)/2 − dz² is −0.04, with z along the axis of Vzz; Au2's d orbitals hold 9.68 electrons, and dxy + dx²−y² − (dxz + dyz)/2 − dz² is −0.02, with z along the axis of Vzz. These counts move charge from anions to cations, so they compare only between sites with like neighbours, and to about 0.03 electron. A positive imbalance makes Vzz more positive, but uneven p orbitals, which aren't counted, often outweigh it.", "The isomer shift is against a source in Pt, from the density at the nucleus by a straight line that is fitted to the measured shifts of 12 sites. It misses those by nearly a fifth of their range, so the shift isn't given as a value."]}, "run_times": {"this_property": ["r²SCAN+rVV10 single point with electric field gradients (9 atoms, 1,728 k-points): 58 s on 16 vCPUs (Intel Xeon).", "r²SCAN+rVV10 single point with electric field gradients on a coarser k-mesh as a check (9 atoms, 810 k-points): 2.2 min on 4 vCPUs (Intel Xeon).", "r²SCAN+rVV10 single point (9 atoms, 432 k-points): 20 s on 16 vCPUs (AMD EPYC).", "Together these used 30 vCPU-minutes."]}}